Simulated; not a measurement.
{"material": "K₀.₅Na₀.₅NbO₃/KNbO₃ on K₀.₅Na₀.₅NbO₃(001)", "family": "junctions of perovskite oxides", "design": {"substrate": "K0.5Na0.5NbO3", "face": "001", "first": "K0.5Na0.5NbO3", "second": "KNbO3"}, "junction": "K₀.₅Na₀.₅NbO₃/KNbO₃ on K₀.₅Na₀.₅NbO₃(001)", "structure": "perovskite", "substrate": "K₀.₅Na₀.₅NbO₃", "face": "(001)", "method": {"program": "dft", "version": "0.2.0 for most permittivities and relaxations of superlattices", "settings": "PAW at 520 eV. Each layer is relaxed in r²SCAN as a strained bulk crystal. Its band edges are those of a dielectric-dependent hybrid, which is PBE0 with its share of exact exchange set once to the inverse of the layer's electronic permittivity in r²SCAN. r²SCAN adds the shifts from a finer k-mesh and from spin–orbit coupling. The potentials at the atoms of an r²SCAN superlattice line up the two layers, whose middles are held while the interfaces relax, and the barriers are the mean of its two interfaces'."}, "check_against_measurements": {"summary": "The barrier for holes was compared with five measured junctions (Schafranek et al., 2011; Treske et al., 2015; Baniecki et al., 2017; Kim et al., 2019; Hoffmann et al., 2026), which are too few for a verdict. Two of the five are photoemission values that their authors think 0.3 and 0.4 eV too small, and two more junctions were left out since laboratories disagree. Its mean error was 0.58 eV in a value, more than the measured values' mean size of 0.34 eV, and 0.43 eV in a change between two junctions, which beats predicting no change (0.73 eV) only through one of the five. Two barriers calculated as 1.1 eV were measured as 0.16 and 0.30 eV, and one calculated as −0.54 eV as 0.15 eV. HSE06, which hadn't been chosen beforehand, did better on the same five, with 0.37 eV in a value and 0.16 eV in a change. The barrier for electrons did worse than predicting no change, with a mean error of 1.2 eV on six junctions, whose values were derived from valence offsets and gaps, or from tunnelling fits that their authors call underestimates (Kim et al., 2017 and 2019; Cho et al., 2021). Alloys and the gaps are unchecked.", "properties": {"barrier for holes": {"bar": "missed, with too few cases, an error in a change of 0.43 eV, against a bar of 0.35 and 0.73 for predicting no change, and an error in a value of 0.58 eV, against a bar of 0.17", "least_change_taken_as_resolved": "0.75 eV"}}, "failed": {"barrier for electrons": "an error in a change of 0.83 eV, against a bar of 0.13 and 0.27 for predicting no change"}}, "warnings": "An alloy is one small ordered cell, the interfaces are undoped, and the atoms don't vibrate. Whether a layer could be grown, or would relax its strain, separate or take another structure, is untested. Each bulk layer keeps a centre of inversion, so a ferroelectric is calculated unpolarised. The superlattice's free planes can polarise. In five junctions with a titanate, barring their moves in the plane changed the r²SCAN line-up by up to 0.05 eV. Relaxed in the DFT code's r²SCAN, eleven alloys' lattice constants lay from 0.1% below to 0.8% above the interpolated ones, so an alloy's strains can be out by that much. Two B cations in equal amounts are in rock-salt order, whose gap may be far from a random alloy's. The layers share an AO plane at one interface and a BO₂ plane at the other, and the barriers are the mean of the two. Those planes leave no charge even where the cations' valences differ, so any electron gas is left out.", "definitions": "The barrier for electrons is the second layer's conduction edge less the first's, and that for holes is the first's valence edge less the second's. Of the four methods, the last is the result, and the only one that the check against measurements speaks of. The substrate only sets the lattice in the plane. Strain is positive under tension, against a lattice that in an alloy is interpolated linearly between calculated ones.", "barriers_from_the_first_layer_into_the_second_eV": {"r²SCAN": {"electrons": -0.087, "holes": 0.011}, "HSE06": {"electrons": -0.096, "holes": 0.02}, "dielectric-dependent hybrid": {"electrons": -0.103, "holes": 0.001}, "that hybrid with spin–orbit coupling": {"electrons": -0.109, "holes": -0.004}}, "calculated_alignment": "between straddling and staggered, as one barrier is under 0.1 eV", "layers": [{"material": "K₀.₅Na₀.₅NbO₃", "is_an_ordered_model_of_an_alloy": true, "strains_along_the_cell_vectors_in_the_plane_percent": [0.0, 0.0], "principal_strains_in_the_plane_percent": [0.0, 0.0], "strain_along_the_growth_percent": 0.97, "mean_bonds_A": {"Nb–O": 1.98}, "mean_B_O_B_angles_degrees": {"in the plane": 173.0, "across the plane": 173.4}, "electronic_permittivity_r2scan": 5.57, "share_of_exact_exchange": 0.18, "orbitals_of_the_edges_r2scan": {"valence": {"O 2p": 0.995, "Nb 4d": 0.005}, "conduction": {"O 2p": 0.006, "Nb 4d": 0.994}}, "gap_eV": {"r²SCAN": 2.06, "HSE06": 2.948, "dielectric-dependent hybrid": 3.101, "that hybrid with spin–orbit coupling": 3.067}, "structure_before_relaxing_A": {"symbols": ["O", "O", "O", "O", "O", "O", "O", "O", "O", "O", "O", "O", "Nb", "Nb", "Nb", "Nb", "K", "Na", "K", "Na"], "cell": [[5.572, 0.0, 0.0], [0.0, 5.572, 0.0], [0.0, 0.0, 7.88]], "positions": [[1.2537, 1.5323, -0.197], [4.0397, 1.2537, 0.197], [1.5323, 4.3183, -0.197], [4.3183, 4.0397, 0.197], [0.2786, 0.0, 1.97], [2.5074, 2.786, 1.97], [1.2537, 1.5323, 4.137], [4.0397, 1.2537, 3.743], [1.5323, 4.3183, 4.137], [4.3183, 4.0397, 3.743], [-0.2786, 0.0, 5.91], [3.0646, 2.786, 5.91], [0.0, 0.0, 0.0], [2.786, 2.786, 0.0], [0.0, 0.0, 3.94], [2.786, 2.786, 3.94], [2.786, 0.0, 1.97], [0.0, 2.786, 1.97], [2.786, 0.0, 5.91], [0.0, 2.786, 5.91]]}, "structure_after_relaxing_A": {"symbols": ["O", "O", "O", "O", "O", "O", "O", "O", "O", "O", "O", "O", "Nb", "Nb", "Nb", "Nb", "K", "Na", "K", "Na"], "cell": [[5.572, 0.0, 0.0], [0.0, 5.572, 0.0], [0.0, 0.0, 7.956599]], "positions": [[1.310756, 1.475254, 7.843004], [4.122403, 1.33641, 0.000484], [1.449597, 4.23559, 7.956115], [4.261244, 4.096746, 0.113595], [0.06354, 0.095247, 1.98915], [2.690294, 2.723201, 1.98915], [1.310756, 1.475254, 4.091895], [4.122403, 1.33641, 3.977816], [1.449597, 4.23559, 3.978784], [4.261244, 4.096746, 3.864705], [5.50846, -0.095247, 5.96745], [2.881706, 2.848799, 5.96745], [0.0, 0.0, 0.0], [2.786, 2.786, 0.0], [0.0, 0.0, 3.9783], [2.786, 2.786, 3.9783], [2.796024, -0.009784, 1.98915], [0.016806, 2.769535, 1.98915], [2.775976, 0.009784, 5.96745], [-0.016806, 2.802465, 5.96745]]}}, {"material": "KNbO₃", "is_an_ordered_model_of_an_alloy": false, "strains_along_the_cell_vectors_in_the_plane_percent": [-1.42, -1.42], "principal_strains_in_the_plane_percent": [-1.42, -1.42], "strain_along_the_growth_percent": 0.55, "mean_bonds_A": {"Nb–O": 1.983}, "mean_B_O_B_angles_degrees": {"in the plane": 179.9, "across the plane": 179.9}, "electronic_permittivity_r2scan": 5.67, "share_of_exact_exchange": 0.177, "orbitals_of_the_edges_r2scan": {"valence": {"O 2p": 1.0}, "conduction": {"Nb 4d": 1.0}}, "gap_eV": {"r²SCAN": 1.983, "HSE06": 2.871, "dielectric-dependent hybrid": 2.999, "that hybrid with spin–orbit coupling": 2.954}, "structure_before_relaxing_A": {"symbols": ["O", "O", "O", "O", "O", "O", "O", "O", "O", "O", "O", "O", "Nb", "Nb", "Nb", "Nb", "K", "K", "K", "K"], "cell": [[5.572, 0.0, 0.0], [0.0, 5.572, 0.0], [0.0, 0.0, 8.060651]], "positions": [[1.2537, 1.5323, -0.201545], [4.0397, 1.2537, 0.201545], [1.5323, 4.3183, -0.201545], [4.3183, 4.0397, 0.201545], [0.27856, 0.0, 2.015163], [2.50744, 2.786, 2.015163], [1.2537, 1.5323, 4.23187], [4.0397, 1.2537, 3.82878], [1.5323, 4.3183, 4.23187], [4.3183, 4.0397, 3.82878], [-0.27856, 0.0, 6.045488], [3.06456, 2.786, 6.045488], [0.0, 0.0, 0.0], [2.786, 2.786, 0.0], [0.0, 0.0, 4.030325], [2.786, 2.786, 4.030325], [2.786, 0.0, 2.015163], [0.0, 2.786, 2.015163], [2.786, 0.0, 6.045488], [0.0, 2.786, 6.045488]]}, "structure_after_relaxing_A": {"symbols": ["O", "O", "O", "O", "O", "O", "O", "O", "O", "O", "O", "O", "Nb", "Nb", "Nb", "Nb", "K", "K", "K", "K"], "cell": [[5.572, 0.0, 0.0], [0.0, 5.572, 0.0], [0.0, 0.0, 8.036279]], "positions": [[1.391823, 1.394163, 8.035438], [4.177823, 1.391837, 0.000841], [1.394177, 4.180163, 8.035438], [4.180177, 4.177837, 0.000841], [0.000921, 0.000118, 2.00907], [2.785079, 2.786118, 2.00907], [1.391823, 1.394163, 4.01898], [4.177823, 1.391837, 4.017299], [1.394177, 4.180163, 4.01898], [4.180177, 4.177837, 4.017299], [5.571079, -0.000118, 6.027209], [2.786921, 2.785882, 6.027209], [-0.0, -0.0, 0.0], [2.786, 2.786, 0.0], [-0.0, -0.0, 4.018139], [2.786, 2.786, 4.018139], [2.78597, -6e-05, 2.00907], [3e-05, 2.78594, 2.00907], [2.78603, 6e-05, 6.027209], [-3e-05, 2.78606, 6.027209]]}}], "superlattice": {"thicknesses_A": {"K₀.₅Na₀.₅NbO₃": 21.9, "KNbO₃": 26.1}, "atoms_held": [1, 3, 6, 8, 11, 14, 17, 20, 23, 26, 29, 31, 34, 36, 39, 42, 45, 48, 51, 53, 56, 59, 63, 66, 70, 73, 76, 79, 82, 85, 89, 92, 95, 98, 102, 105, 108, 111, 115, 118], "structure_before_relaxing_A": {"symbols": ["O", "O", "O", "O", "O", "O", "O", "O", "O", "O", "O", "O", "O", "O", "O", "O", "O", "O", "O", "O", "O", "O", "O", "O", "O", "O", "O", "O", "O", "O", "O", "O", "O", "Nb", "Nb", "Nb", "Nb", "Nb", "Nb", "Nb", "Nb", "Nb", "Nb", "Nb", "K", "K", "K", "Na", "Na", "Na", "K", "K", "Na", "Na", "Na", "O", "O", "O", "O", "O", "O", "O", "O", "O", "O", "O", "O", "O", "O", "O", "O", "O", "O", "O", "O", "O", "O", "O", "O", "O", "O", "O", "O", "O", "O", "O", "O", "O", "O", "O", "O", "O", "O", "O", "Nb", "Nb", "Nb", "Nb", "Nb", "Nb", "Nb", "Nb", "Nb", "Nb", "Nb", "Nb", "Nb", "K", "K", "K", "K", "K", "K", "K", "K", "K", "K", "K", "K", "K"], "cell": [[5.572, 0.0, 0.0], [0.0, 5.572, 0.0], [0.0, 0.0, 47.998554]], "positions": [[1.310756, 1.475254, 47.884959], [1.310756, 1.475254, 7.843004], [1.310756, 1.475254, 15.799603], [4.122403, 1.33641, 7.957083], [4.122403, 1.33641, 15.913682], [1.449597, 4.23559, 47.99807], [1.449597, 4.23559, 7.956115], [1.449597, 4.23559, 15.912714], [4.261244, 4.096746, 8.070194], [4.261244, 4.096746, 16.026793], [0.06354, 0.095247, 1.98915], [0.06354, 0.095247, 9.945749], [0.06354, 0.095247, 17.902348], [2.690294, 2.723201, 1.98915], [2.690294, 2.723201, 9.945749], [2.690294, 2.723201, 17.902348], [1.310756, 1.475254, 4.091895], [1.310756, 1.475254, 12.048494], [1.310756, 1.475254, 20.005093], [4.122403, 1.33641, 3.977816], [4.122403, 1.33641, 11.934415], [4.122403, 1.33641, 19.891014], [1.449597, 4.23559, 3.978784], [1.449597, 4.23559, 11.935383], [1.449597, 4.23559, 19.891982], [4.261244, 4.096746, 3.864705], [4.261244, 4.096746, 11.821304], [4.261244, 4.096746, 19.777903], [5.50846, 5.476753, 5.96745], [5.50846, 5.476753, 13.924049], [2.881706, 2.848799, 5.96745], [2.881706, 2.848799, 13.924049], [2.881706, 2.848799, 21.880648], [0.0, -0.0, -0.0], [0.0, -0.0, 7.956599], [0.0, -0.0, 15.913198], [2.786, 2.786, 7.956599], [2.786, 2.786, 15.913198], [0.0, -0.0, 3.9783], [0.0, -0.0, 11.934899], [0.0, -0.0, 19.891498], [2.786, 2.786, 3.9783], [2.786, 2.786, 11.934899], [2.786, 2.786, 19.891498], [2.796024, 5.562216, 1.98915], [2.796024, 5.562216, 9.945749], [2.796024, 5.562216, 17.902348], [0.016806, 2.769535, 1.98915], [0.016806, 2.769535, 9.945749], [0.016806, 2.769535, 17.902348], [2.775976, 0.009784, 5.96745], [2.775976, 0.009784, 13.924049], [5.555194, 2.802465, 5.96745], [5.555194, 2.802465, 13.924049], [5.555194, 2.802465, 21.880648], [1.391823, 1.394163, 23.888876], [1.391823, 1.394163, 31.925155], [1.391823, 1.394163, 39.961434], [4.177823, 1.391837, 23.890558], [4.177823, 1.391837, 31.926837], [4.177823, 1.391837, 39.963116], [4.177823, 1.391837, 0.000841], [1.394177, 4.180163, 23.888876], [1.394177, 4.180163, 31.925155], [1.394177, 4.180163, 39.961434], [4.180177, 4.177837, 23.890558], [4.180177, 4.177837, 31.926837], [4.180177, 4.177837, 39.963116], [4.180177, 4.177837, 0.000841], [0.000921, 0.000118, 25.898787], [0.000921, 0.000118, 33.935066], [0.000921, 0.000118, 41.971345], [2.785079, 2.786118, 25.898787], [2.785079, 2.786118, 33.935066], [2.785079, 2.786118, 41.971345], [1.391823, 1.394163, 27.908697], [1.391823, 1.394163, 35.944976], [1.391823, 1.394163, 43.981255], [4.177823, 1.391837, 27.907016], [4.177823, 1.391837, 35.943295], [4.177823, 1.391837, 43.979574], [1.394177, 4.180163, 27.908697], [1.394177, 4.180163, 35.944976], [1.394177, 4.180163, 43.981255], [4.180177, 4.177837, 27.907016], [4.180177, 4.177837, 35.943295], [4.180177, 4.177837, 43.979574], [5.571079, 5.571882, 21.880647], [5.571079, 5.571882, 29.916926], [5.571079, 5.571882, 37.953205], [5.571079, 5.571882, 45.989484], [2.786921, 2.785882, 29.916926], [2.786921, 2.785882, 37.953205], [2.786921, 2.785882, 45.989484], [0.0, 0.0, 23.889717], [0.0, 0.0, 31.925996], [0.0, 0.0, 39.962275], [2.786, 2.786, 23.889717], [2.786, 2.786, 31.925996], [2.786, 2.786, 39.962275], [2.786, 2.786, 0.0], [0.0, 0.0, 27.907856], [0.0, 0.0, 35.944135], [0.0, 0.0, 43.980414], [2.786, 2.786, 27.907856], [2.786, 2.786, 35.944135], [2.786, 2.786, 43.980414], [2.78597, 5.57194, 25.898787], [2.78597, 5.57194, 33.935066], [2.78597, 5.57194, 41.971345], [3e-05, 2.78594, 25.898787], [3e-05, 2.78594, 33.935066], [3e-05, 2.78594, 41.971345], [2.78603, 6e-05, 21.880647], [2.78603, 6e-05, 29.916926], [2.78603, 6e-05, 37.953205], [2.78603, 6e-05, 45.989484], [5.57197, 2.78606, 29.916926], [5.57197, 2.78606, 37.953205], [5.57197, 2.78606, 45.989484]]}, "structure_after_relaxing_A": {"symbols": ["O", "O", "O", "O", "O", "O", "O", "O", "O", "O", "O", "O", "O", "O", "O", "O", "O", "O", "O", "O", "O", "O", "O", "O", "O", "O", "O", "O", "O", "O", "O", "O", "O", "Nb", "Nb", "Nb", "Nb", "Nb", "Nb", "Nb", "Nb", "Nb", "Nb", "Nb", "K", "K", "K", "Na", "Na", "Na", "K", "K", "Na", "Na", "Na", "O", "O", "O", "O", "O", "O", "O", "O", "O", "O", "O", "O", "O", "O", "O", "O", "O", "O", "O", "O", "O", "O", "O", "O", "O", "O", "O", "O", "O", "O", "O", "O", "O", "O", "O", "O", "O", "O", "O", "Nb", "Nb", "Nb", "Nb", "Nb", "Nb", "Nb", "Nb", "Nb", "Nb", "Nb", "Nb", "Nb", "K", "K", "K", "K", "K", "K", "K", "K", "K", "K", "K", "K", "K"], "cell": [[5.572, 0.0, 0.0], [0.0, 5.572, 0.0], [0.0, 0.0, 47.998554]], "positions": [[1.392979, 1.39308, 47.975354], [1.310756, 1.475254, 7.843004], [1.314219, 1.472603, 15.816777], [4.122403, 1.33641, 7.957083], [4.125426, 1.337028, 15.914812], [1.387374, 4.171286, 48.007337], [1.449597, 4.23559, 7.956115], [1.450041, 4.233651, 15.914091], [4.261244, 4.096746, 8.070194], [4.261799, 4.09701, 16.014653], [0.032435, 0.045771, 1.988319], [0.06354, 0.095247, 9.945749], [0.047168, 0.071055, 17.906049], [2.739372, 2.753554, 1.988367], [2.690294, 2.723201, 9.945749], [2.716167, 2.740722, 17.906138], [1.312243, 1.473137, 4.055738], [1.310756, 1.475254, 12.048494], [1.311745, 1.476607, 19.964282], [4.124142, 1.332029, 3.977153], [4.122403, 1.33641, 11.934415], [4.125245, 1.34268, 19.897976], [1.453667, 4.233557, 3.978164], [1.449597, 4.23559, 11.935383], [1.447293, 4.236747, 19.898557], [4.266546, 4.090836, 3.899044], [4.261244, 4.096746, 11.821304], [4.257977, 4.102415, 19.831742], [5.517921, 5.488277, 5.967504], [5.50846, 5.476753, 13.924049], [2.870224, 2.839319, 5.967483], [2.881706, 2.848799, 13.924049], [2.82677, 2.814104, 21.889662], [0.005064, -0.006428, -0.001525], [0.0, 0.0, 7.956599], [-0.000389, -0.002264, 15.915173], [2.786, 2.786, 7.956599], [2.788658, 2.78693, 15.915159], [-5.2e-05, -0.005816, 3.978107], [0.0, 0.0, 11.934899], [0.000457, 0.002033, 19.898359], [2.790411, 2.784907, 3.978209], [2.786, 2.786, 11.934899], [2.782299, 2.78466, 19.898574], [2.791857, 5.564807, 1.984457], [2.796024, 5.562216, 9.945749], [2.7941, 5.564986, 17.907767], [0.012097, 2.769174, 2.004413], [0.016806, 2.769535, 9.945749], [0.013603, 2.77098, 17.905767], [2.777233, 0.00848, 5.966522], [2.775976, 0.009784, 13.924049], [5.558451, 2.799051, 5.968208], [5.555194, 2.802465, 13.924049], [5.562235, 2.793436, 21.873383], [1.386598, 1.402552, 23.842942], [1.391823, 1.394163, 31.925155], [1.392975, 1.39268, 39.960006], [4.188859, 1.404785, 23.870293], [4.177823, 1.391837, 31.926837], [4.17903, 1.392774, 39.961995], [4.189082, 1.401072, 0.010026], [1.38539, 4.173381, 23.870115], [1.394177, 4.180163, 31.925155], [1.392922, 4.178663, 39.961236], [4.178996, 4.182202, 23.898588], [4.180177, 4.177837, 31.926837], [4.178875, 4.178792, 39.963222], [4.187209, 4.170969, 0.042137], [0.009765, 0.009116, 25.893725], [0.000921, 0.000118, 33.935066], [0.002302, 0.001519, 41.970105], [2.779101, 2.778745, 25.893549], [2.785079, 2.786118, 33.935066], [2.783608, 2.783515, 41.970095], [1.393663, 1.394016, 27.909782], [1.391823, 1.394163, 35.944976], [1.393361, 1.391794, 43.986403], [4.179442, 1.393725, 27.903533], [4.177823, 1.391837, 35.943295], [4.178892, 1.391853, 43.978897], [1.393968, 4.180195, 27.903967], [1.394177, 4.180163, 35.944976], [1.393252, 4.178227, 43.979447], [4.179559, 4.180064, 27.897836], [4.180177, 4.177837, 35.943295], [4.179226, 4.177948, 43.971747], [5.54619, 5.534568, 21.889567], [5.570553, 5.571118, 29.914885], [5.571079, 5.571882, 37.953205], [5.561584, 5.561964, 45.987047], [2.78824, 2.787684, 29.914867], [2.786921, 2.785882, 37.953205], [2.795771, 2.79519, 45.986962], [-0.002903, -9.5e-05, 23.882193], [0.0, 0.0, 31.925996], [6e-05, -0.0002, 39.962058], [2.786364, 2.789302, 23.882322], [2.786, 2.786, 31.925996], [2.785861, 2.785525, 39.962071], [2.7871, 2.775797, -0.001572], [0.001018, 0.001395, 27.904384], [0.0, 0.0, 35.944135], [-0.000442, -0.001612, 43.979178], [2.786082, 2.78639, 27.904546], [2.786, 2.786, 35.944135], [2.786663, 2.78547, 43.979209], [2.786285, 5.573469, 25.891609], [2.78597, 5.57194, 33.935066], [2.785912, 5.571503, 41.970252], [0.000169, 2.787609, 25.88913], [3e-05, 2.78594, 33.935066], [5.6e-05, 2.785333, 41.970441], [2.782389, 0.005157, 21.893427], [2.786468, 0.000314, 29.915113], [2.78603, 6e-05, 37.953205], [2.786969, -0.002358, 45.989367], [5.572229, 2.786622, 29.914946], [5.57197, 2.78606, 37.953205], [5.573059, 2.783601, 45.991836]]}}, "run_times": ["r²SCAN relaxation of a strained layer in the DFT code, 4 runs (20 atoms): 34 to 85 s each on 16 vCPUs (Intel Xeon).", "r²SCAN bands and permittivity of a strained layer in the DFT code, 2 runs (20 atoms): 44 to 48 s each on 16 vCPUs (AMD EPYC).", "r²SCAN, HSE06, dielectric-dependent hybrid and spin–orbit levels of a strained layer in the DFT code, 2 runs (20 atoms): 75 to 171 s each on 16 vCPUs (AMD EPYC, Intel Xeon).", "r²SCAN relaxation of the superlattice (120 atoms): 291 s on 16 vCPUs (Intel Xeon)."]}